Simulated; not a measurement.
{"formula": "TiMnCoPt", "space_group": "Pmmm", "property": "magnetic moments under pressure", "method": {"name": "r²SCAN, from cells of slightly less and more volume with the shape and atoms relaxed, at 0 K", "program": "dft", "known_error": "In our tests of r²SCAN on three strongly magnetic metals, the net moment's fall with pressure was within 12% of the measured one in two of them, but three times too small in YFe₂, and in 29 crystals whose d ln m/d ln V was 1 or more, another meta-GGA found no magnetic order in half, and typically differed by a factor of two in the rest."}, "notes": ["The values leave out spin–orbit coupling.", "The remaining notes are on the crystal's structure and ground state.", "r²SCAN puts the magnetic metals Cr, Fe and Co too low in energy beside many of their compounds, so one that has been made can seem unstable, most of all where that element is among its competing phases.", "r²SCAN can give a metal moments that are too large, or that the real one lacks, and can choose the wrong order."], "values": {"log_moment_slope_with_log_volume": 1.04, "hydrostatic_bulk_modulus_GPa": 158}, "structure": {"cell": {"a": 3.459, "b": 4.019, "c": 4.005}, "sites": [["Ti", "1a", 0, 0, 0], ["Mn", "1g", 0, 0.5, 0.5], ["Co", "1f", 0.5, 0.5, 0], ["Pt", "1d", 0.5, 0, 0.5]], "relaxed_in": "r²SCAN", "starting_structure": "a calculated one from the Open Quantum Materials Database"}, "ground_state": {"method": "r²SCAN", "program": "dft", "energy_above_hull_meV_per_atom": 52, "magnetic_order": "ferrimagnetic"}, "notes_on_the_results": {"notes": ["With 2% less and more volume (steps of 0.02 in ln V), and the shape and atoms relaxed, in the same magnetic order, the pressure changes by +3.31 and −3.01 GPa, which is a bulk modulus of 158 GPa. Each 1% of volume changes a by 0.01%, b by 0.54% and c by 0.45%.", "The integral of the spin density's size, which is 1.64 μB per atom, changes by −2.12% when squeezed and by +2.04% when stretched, so d ln m/d ln V is 1.04. The net moment changes by −0.059 and +0.061 μB per formula unit."]}, "run_times": {"this_property": ["r²SCAN relaxation in a fixed cell, 6 runs (4 atoms, 3,696 k-points, spin-polarised, 1 step): 16 to 22 s each on 16 vCPUs (AMD EPYC), summing to 1.9 min."]}}